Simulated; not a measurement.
{"formula": "HfO2", "space_group": "C2/m", "property": "band gap", "method": {"name": "HSE06, without phonons or spin–orbit coupling, but for the values that name the coupling", "program": "our DFT code"}, "notes": ["The change that spin–orbit coupling makes to the gap is from HSE06 made self-consistent with it.", "Coordinates of k are in the reciprocal axes of the conventional cell."], "values": {"band_gap_eV": 6.19, "gap_type": "indirect", "valence_top_at": "Γ", "conduction_bottom_at": "zone-boundary point k = (0, 1, 0)", "least_direct_gap_eV": 6.57, "least_direct_gap_at": "Γ", "band_gap_with_spin_orbit_eV": 6.18, "least_direct_gap_with_spin_orbit_eV": 6.57}, "measured": ["Measured on HfO2 (phase not stated): band gap 5.5 eV.", "Measured on HfO2 (phase not stated): band gap 5.5 eV (approximate).", "Measured on HfO2 (P21/c): band gap 5.9 eV.", "Measured on HfO2 (phase not stated): smallest direct gap 5.9 eV.", "Measured on HfO2 (monoclinic, P21/c): smallest direct gap 5.61 eV (powder, 300 K, diffuse reflectance)."], "structure": {"cell": {"a": 6.068, "b": 8.866, "c": 5.677, "beta": 121.26}, "sites": [["Hf", "2a", 0, 0, 0], ["Hf", "4h", 0, 0.1821, 0.5], ["O", "4i", 0.1762, 0, 0.7697], ["O", "8j", 0.2047, 0.1701, 0.2862]], "relaxed_in": "r²SCAN", "starting_structure": "a calculated one from the Alexandria database"}, "ground_state": {"method": "r²SCAN", "program": "our DFT code", "energy_above_hull_meV_per_atom": 121, "band_gap_eV": 5.07, "band_gap_with_spin_orbit_eV": 5.05, "magnetic_order": "none"}, "repeats": [{"of": "relaxation and ground state", "report": ["VASP relaxed HfO₂ again in r²SCAN, from our DFT code's structure but with its own starting spins, with VASP's own PAW files and energies of the elements. Our DFT code's values are in brackets.", "It has space group C2/m, with a = 6.059 Å (6.068 Å), b = 8.863 Å (8.866 Å), c = 5.670 Å (5.677 Å), β = 121.19° (121.26°), and no atom shifted by more than 0.003 Å within the cell.", "Formation energy: −3.716 eV per atom (−3.681).", "Volume: 14.47 Å³ per atom (14.50).", "Gap in HSE06: 6.14 eV (6.19).", "Gap in r²SCAN: 5.05 eV (5.07).", "For the gap, VASP ran HSE06 on a coarse k-mesh. Its gap is corrected by the change in our DFT code's from that mesh to the ground state's, which is under 0.01 eV."], "run_times": {"this_calculation": ["The learned potential PET-OMat, finite-difference Hessian to precondition DFT's relaxation (9 atoms): 10 s on 4 vCPUs (AMD EPYC).", "Our DFT code, HSE06 single point with band energies (9 atoms, 3×3×3 k-mesh, bands at 2 k-points): 10 s on 16 vCPUs (AMD EPYC)."]}}], "notes_on_the_results": {"notes": ["The remaining notes are on the crystal's structure and ground state.", "The crystal lies 121 meV per atom above another structure of this formula, a measured one (COD 1528988) in space group P2_1/c."], "on_the_method": {"known_error": "In our tests on 19 crystals other than halides to which it gave over 6 eV, HSE06 missed the measured gap, mostly an edge of absorption, by 0.65 eV on average, and was usually too narrow."}}, "run_times": {"this_property": ["Our DFT code, HSE06 single point with band energies, 2 runs (9 atoms): 6 s (3×3×3 k-mesh, bands at 1 k-point) and 14 s (45 k-points, bands at 6 k-points) on 16 vCPUs (Intel Xeon).", "Our DFT code, HSE06+SOC single point with band energies (9 atoms, 3×3×3 k-mesh, bands at 1 k-point): 29 s on 16 vCPUs (AMD EPYC).", "Together these used 13 vCPU-minutes."]}}